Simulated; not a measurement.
{"formula": "SrCa2As2", "space_group": "P-3m1", "property": "effective masses", "method": {"name": "r²SCAN+rVV10 without spin–orbit coupling or phonons, as the bare bands' conductivity masses, averaged over each edge's carriers at 300 K", "program": "The DFT code and BoltzTraP2 26.3.1", "known_error": "In our tests against HSE06 with spin–orbit coupling, r²SCAN's mean masses were 8% off for the electrons of 12 semiconductors and 13% off for the holes of nine, which were mostly too light."}, "notes": ["A carrier's mass is the harmonic mean over directions.", "The distance to the next band is the least at one k-point, among the states within 0.1 eV of the edge.", "The remaining notes are on the crystal's structure and ground state.", "The gap in r²SCAN+rVV10 is typically 20 to 30% too narrow, by our tests."], "values": {"electron_mass_mₑ": 0.78, "electron_masses_by_direction_mₑ": {"in the ab plane": 0.72, "along c": 0.94}, "electron_density_of_states_mass_mₑ": 1.7, "effective_density_of_conduction_states_at_300_K_per_cm3": 5.4e+19, "conduction_bottom_at": "M", "distance_to_the_next_conduction_band_eV": 0.95, "hole_mass_mₑ": 0.92, "hole_masses_by_direction_mₑ": {"in the ab plane": 2.8, "along c": 0.39}, "hole_density_of_states_mass_mₑ": 1.5, "effective_density_of_valence_states_at_300_K_per_cm3": 4.5e+19, "valence_top_at": "Γ", "distance_to_the_next_valence_band_eV": 0.29}, "structure": {"cell": {"a": 4.798, "c": 7.574}, "sites": [["Sr", "1a", 0, 0, 0], ["Ca", "2d", "1/3", "2/3", 0.3532], ["As", "2d", "1/3", "2/3", 0.7575]], "relaxed_in": "r²SCAN+rVV10", "starting_structure": "a calculated one from the Alexandria database"}, "ground_state": {"method": "r²SCAN+rVV10", "program": "dft", "energy_above_hull_meV_per_atom": 0, "magnetic_order": "none"}, "run_times": {"this_property": ["r²SCAN+rVV10 single point with band energies, 2 runs (5 atoms, 75 k-points): 10 s (bands at 54 k-points) and 13 s (bands at 52 k-points) on 4 vCPUs (AMD EPYC).", "r²SCAN+rVV10 single point with band energies, 4 runs (5 atoms, 75 k-points): from 6 s (bands at 281 k-points) to 11 s (bands at 320 k-points) on 16 vCPUs (AMD EPYC), summing to 32 s.", "BoltzTraP2, band interpolation and Boltzmann transport (5 atoms, 4 bands, 600 irreducible k-points): 46 s on 4 vCPUs (AMD EPYC).", "Together these used 13 vCPU-minutes."]}}